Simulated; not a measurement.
{"formula": "BaPdCl4", "space_group": "Pbcn", "property": "phonon spectrum", "method": {"name": "harmonic phonons by finite displacements in r²SCAN+rVV10", "program": "Our DFT code for the forces and phonopy 4.13 for the interpolation, with our own scripts for the force constants and sums", "known_error": "In our tests of r²SCAN, 11 of 136 crystals with a measured structure had an imaginary mode, and in 7 crystals whose lowest mode was at 20i to 73i cm⁻¹, VASP's lay within 9 cm⁻¹ of it."}, "notes": ["The force constants are from frozen waves at 8 distinct wavevectors, on a superlattice that is at least 13 Å across.", "The LO–TO splitting is from Born charges and ε∞ found by perturbation theory in our DFT code with r²SCAN.", "The optical frequencies at Γ are without the shift of the longitudinal modes.", "The zone's boundary is listed only where a wave doubles the cell.", "The dispersion's lines are in the reciprocal axes of the conventional cell, and run from Γ up to the wave that doubles the primitive cell. A point with * is interpolated, which is least sure for the lowest branches, and can make a real mode imaginary. At ζ = 0 the longitudinal modes have their shift for that direction.", "A negative frequency is an imaginary one.", "Wavevectors q are in the reciprocal axes of the conventional cell.", "The remaining notes are on the crystal's structure and ground state.", "In our tests on compounds of Rh, Ir, Pd, Pt or Au with oxygen or a halogen, the gap in r²SCAN+rVV10 was typically 30 to 50% narrower than HSE06's, which may itself be too wide."], "caution": "Some of these results are doubtful; see the notes after them.", "structure": {"cell": {"a": 6.849, "b": 12.544, "c": 7.408}, "sites": [["Ba", "4c", 0, 0.352, 0.25], ["Pd", "4a", 0, 0, 0], ["Cl", "8d", 0.1094, 0.1734, 0.5318], ["Cl", "8d", 0.2057, 0.4361, 0.6085]], "relaxed_in": "r²SCAN+rVV10", "starting_structure": "a measured one from the Crystallography Open Database"}, "values": {"has_imaginary_modes": true, "most_imaginary_frequency_cm-1": -12, "most_imaginary_at": "q = (1/2, 1/2, 0)", "highest_frequency_cm-1": 339, "optical_frequencies_at_gamma_cm-1": [20, 31, 43, 45, 52, 52, 58, 58, 66, 67, 70, 72, 73, 74, 77, 78, 79, 82, 83, 85, 94, 97, 99, 102, 104, 123, 125, 127, 131, 131, 131, 132, 133, 137, 143, 143, 148, 149, 149, 162, 163, 181, 190, 193, 199, 200, 200, 200, 201, 204, 204, 209, 212, 269, 275, 276, 284, 297, 303, 304, 310, 315, 315, 322, 323, 326, 326, 330, 338], "highest_longitudinal_frequency_at_gamma_cm-1": 339, "frequencies_at_zone_boundary_cm-1": {"q = (1/2, 1/2, 0)": [-12, -12, 28, 28, 43, 43, 45, 45, 54, 54, 57, 57, 62, 62, 73, 73, 78, 78, 79, 79, 80, 80, 86, 86, 102, 102, 106, 106, 118, 118, 120, 120, 124, 124, 138, 138, 141, 141, 148, 148, 156, 156, 169, 169, 190, 190, 192, 192, 200, 200, 204, 204, 207, 207, 208, 208, 272, 272, 277, 277, 303, 303, 305, 305, 318, 318, 323, 323, 327, 327, 339, 339], "q = (1/2, 0, 0)": [-6, -6, 31, 31, 35, 35, 49, 49, 52, 52, 58, 58, 64, 64, 74, 74, 76, 76, 77, 77, 79, 79, 90, 90, 100, 100, 107, 107, 118, 118, 120, 120, 126, 126, 138, 138, 143, 143, 145, 145, 157, 157, 169, 169, 189, 189, 191, 191, 202, 202, 202, 202, 207, 207, 207, 207, 272, 272, 276, 276, 302, 302, 304, 304, 320, 320, 325, 325, 328, 328, 336, 336], "q = (0, 1/2, 0)": [16, 16, 23, 23, 40, 40, 47, 47, 52, 52, 65, 65, 68, 68, 74, 74, 77, 77, 82, 82, 84, 84, 86, 86, 98, 98, 102, 102, 124, 124, 127, 127, 133, 133, 134, 134, 142, 142, 146, 146, 149, 149, 163, 163, 187, 187, 195, 195, 200, 200, 203, 203, 204, 204, 211, 211, 272, 272, 279, 279, 300, 300, 307, 307, 318, 318, 324, 324, 327, 327, 338, 338], "q = (0, 0, 1/2)": [27, 27, 32, 32, 40, 40, 47, 47, 47, 47, 56, 56, 61, 61, 72, 72, 81, 81, 84, 84, 86, 86, 90, 90, 97, 97, 102, 102, 120, 120, 127, 127, 132, 132, 137, 137, 143, 143, 145, 145, 156, 156, 161, 161, 185, 185, 196, 196, 200, 200, 202, 202, 205, 205, 214, 214, 272, 272, 279, 279, 300, 300, 306, 306, 319, 319, 321, 321, 328, 328, 331, 331], "q = (1/2, 1/2, 1/2)": [29, 29, 29, 29, 45, 45, 45, 45, 60, 60, 60, 60, 64, 64, 64, 64, 78, 78, 78, 78, 83, 83, 83, 83, 98, 98, 98, 98, 113, 113, 113, 113, 140, 140, 140, 140, 145, 145, 145, 145, 163, 163, 163, 163, 191, 191, 191, 191, 201, 201, 201, 201, 207, 207, 207, 207, 274, 274, 274, 274, 303, 303, 303, 303, 321, 321, 321, 321, 332, 332, 332, 332], "q = (1/2, 0, 1/2)": [29, 29, 29, 29, 50, 50, 50, 50, 53, 53, 53, 53, 65, 65, 65, 65, 77, 77, 77, 77, 87, 87, 87, 87, 99, 99, 99, 99, 111, 111, 111, 111, 140, 140, 140, 140, 145, 145, 145, 145, 163, 163, 163, 163, 190, 190, 190, 190, 202, 202, 202, 202, 207, 207, 207, 207, 274, 274, 274, 274, 302, 302, 302, 302, 326, 326, 326, 326, 328, 328, 328, 328], "q = (0, 1/2, 1/2)": [32, 32, 32, 32, 46, 46, 46, 46, 50, 50, 50, 50, 71, 71, 71, 71, 79, 79, 79, 79, 85, 85, 85, 85, 99, 99, 99, 99, 124, 124, 124, 124, 136, 136, 136, 136, 144, 144, 144, 144, 158, 158, 158, 158, 191, 191, 191, 191, 202, 202, 202, 202, 208, 208, 208, 208, 275, 275, 275, 275, 303, 303, 303, 303, 323, 323, 323, 323, 328, 328, 328, 328]}, "dispersion_cm-1": {"(ζ, 0, 0)": {"ζ = 0": [0, 0, 0, 20, 31, 43, 45, 52, 52, 58, 60, 66, 67, 70, 73, 73, 74, 77, 78, 82, 83, 85, 85, 94, 97, 102, 104, 114, 123, 125, 127, 131, 131, 131, 132, 133, 137, 143, 143, 148, 149, 154, 162, 163, 181, 190, 193, 199, 199, 200, 200, 204, 204, 204, 209, 212, 269, 275, 276, 284, 297, 303, 304, 310, 315, 322, 323, 326, 326, 330, 332, 338], "ζ = 1/4*": [18, 18, 23, 32, 36, 37, 40, 48, 49, 56, 57, 65, 66, 67, 68, 71, 76, 78, 79, 81, 81, 82, 90, 92, 97, 97, 108, 112, 118, 123, 123, 126, 128, 129, 137, 139, 140, 140, 144, 144, 153, 158, 166, 166, 184, 188, 193, 194, 200, 202, 203, 203, 205, 205, 206, 211, 272, 274, 276, 277, 299, 303, 304, 307, 321, 322, 323, 326, 327, 329, 334, 334], "ζ = 5/12*": [-10, 17, 29, 29, 32, 40, 45, 49, 51, 55, 56, 63, 65, 65, 70, 72, 76, 77, 77, 80, 80, 80, 87, 93, 98, 100, 108, 108, 116, 120, 120, 122, 126, 126, 138, 138, 142, 143, 144, 145, 156, 158, 169, 169, 188, 189, 190, 192, 202, 202, 203, 203, 206, 206, 207, 208, 272, 272, 275, 277, 301, 303, 304, 305, 320, 321, 324, 325, 327, 329, 334, 336], "ζ = 1/2": [-6, -6, 31, 31, 35, 35, 49, 49, 52, 52, 58, 58, 64, 64, 74, 74, 76, 76, 77, 77, 79, 79, 90, 90, 100, 100, 107, 107, 118, 118, 120, 120, 126, 126, 138, 138, 143, 143, 145, 145, 157, 157, 169, 169, 189, 189, 191, 191, 202, 202, 202, 202, 207, 207, 207, 207, 272, 272, 276, 276, 302, 302, 304, 304, 320, 320, 325, 325, 328, 328, 336, 336]}, "(0, ζ, 0)": {"ζ = 0": [0, 0, 0, 20, 31, 43, 45, 52, 52, 58, 58, 66, 67, 70, 73, 73, 75, 78, 78, 79, 82, 85, 94, 96, 97, 99, 102, 104, 123, 125, 127, 131, 131, 132, 133, 137, 139, 143, 143, 148, 149, 149, 162, 163, 181, 190, 193, 199, 200, 200, 201, 203, 204, 204, 209, 213, 269, 275, 276, 284, 297, 303, 304, 310, 315, 315, 322, 326, 326, 329, 338, 339], "ζ = 1/4*": [9, 11, 20, 25, 34, 34, 46, 50, 55, 58, 59, 63, 69, 70, 72, 75, 76, 77, 80, 80, 80, 85, 91, 93, 98, 98, 102, 103, 123, 125, 126, 129, 132, 133, 133, 135, 142, 142, 143, 147, 149, 149, 162, 163, 183, 191, 192, 198, 200, 200, 202, 203, 204, 204, 210, 212, 270, 275, 276, 282, 298, 302, 305, 309, 316, 317, 324, 325, 325, 329, 338, 338], "ζ = 1/2": [16, 16, 23, 23, 40, 40, 47, 47, 52, 52, 65, 65, 68, 68, 74, 74, 77, 77, 82, 82, 84, 84, 86, 86, 98, 98, 102, 102, 124, 124, 127, 127, 133, 133, 134, 134, 142, 142, 146, 146, 149, 149, 163, 163, 187, 187, 195, 195, 200, 200, 203, 203, 204, 204, 211, 211, 272, 272, 279, 279, 300, 300, 307, 307, 318, 318, 324, 324, 327, 327, 338, 338]}, "(0, 0, ζ)": {"ζ = 0": [0, 0, 0, 21, 31, 43, 45, 52, 53, 58, 58, 66, 67, 70, 73, 73, 74, 77, 78, 79, 83, 85, 90, 97, 99, 100, 102, 104, 124, 125, 127, 131, 131, 131, 132, 133, 137, 143, 143, 148, 149, 158, 162, 163, 181, 190, 194, 199, 199, 200, 200, 201, 204, 209, 212, 217, 269, 275, 276, 284, 297, 303, 304, 310, 315, 317, 322, 323, 326, 326, 330, 338], "ζ = 1/4*": [19, 19, 28, 28, 33, 39, 42, 49, 51, 54, 55, 62, 65, 69, 70, 74, 75, 75, 80, 85, 87, 87, 89, 94, 96, 98, 103, 104, 120, 125, 127, 128, 131, 133, 134, 138, 140, 142, 143, 146, 152, 159, 160, 163, 182, 188, 194, 198, 200, 200, 202, 202, 204, 207, 213, 216, 270, 274, 277, 282, 298, 303, 304, 308, 317, 318, 321, 322, 327, 327, 329, 336], "ζ = 1/2": [27, 27, 32, 32, 40, 40, 47, 47, 47, 47, 56, 56, 61, 61, 72, 72, 81, 81, 84, 84, 86, 86, 90, 90, 97, 97, 102, 102, 120, 120, 127, 127, 132, 132, 137, 137, 143, 143, 145, 145, 156, 156, 161, 161, 185, 185, 196, 196, 200, 200, 202, 202, 205, 205, 214, 214, 272, 272, 279, 279, 300, 300, 306, 306, 319, 319, 321, 321, 328, 328, 331, 331]}}, "density_of_states": {"bin_width_cm-1": 20, "percent_of_modes": [1, 5, 8, 12, 9, 5, 8, 8, 3, 6, 11, 0, 0, 5, 1, 6, 10], "percent_imaginary": 0.3}, "mean_frequency_cm-1": null, "zero_point_energy_meV_per_atom": null, "vibrational_entropy_J_per_K_mol_atoms": null, "isochoric_heat_capacity_J_per_K_mol_atoms": null}, "ground_state": {"method": "r²SCAN+rVV10", "program": "our DFT code", "energy_above_hull_meV_per_atom": 16, "magnetic_order": "none"}, "notes_on_the_results": {"notes": ["There are imaginary modes at 2 of the 8 wavevectors that were calculated. The lowest calculated mode is 12i cm⁻¹ at q = (1/2, 1/2, 0). It has 38% of its kinetic energy on Ba, 34% on Cl and 27% on Pd. So the crystal would probably distort at 0 K, unless zero-point motion prevents it. Heat can make such a structure stable, which harmonic phonons can't show.", "The sums over the modes don't count as values, since they need every mode to be real. With every imaginary mode, which is 0.3% of all, taken as a real one of the same size, the sums over the zone give a mean frequency of 158 cm⁻¹, a zero-point energy of 29.4 meV per atom, and at 298 K an entropy of 38.1 and a heat capacity of 23.4 J/(K·mol of atoms). The lowest gap in the spectrum runs from 169 to 181 cm⁻¹."]}, "run_times": {"this_property": ["Our DFT code, r²SCAN+rVV10 single point, 89 runs: from 20 s (24 atoms, 64 k-points) to 78 s (48 atoms, 32 k-points) on 16 vCPUs (AMD EPYC), summing to 70 min.", "Our DFT code, r²SCAN DFPT permittivity and Born charges with their ground state (24 atoms, 36 k-points, further k-points of its own for the field's response): 50 s on 16 vCPUs (AMD EPYC).", "phonopy, phonon spectrum and thermal properties from given force constants (24 atoms): 8 s on 4 vCPUs (Intel Xeon).", "phonopy, phonon density of states from given force constants (24 atoms): 2 s on 4 vCPUs (Intel Xeon).", "phonopy, phonon dispersion from given force constants (24 atoms): 2 s on 4 vCPUs (Intel Xeon).", "Together these used 19 vCPU-hours."]}}